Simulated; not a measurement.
{"formula": "Ca2Pd3Au4", "space_group": "Fmmm", "property": "band gap", "method": {"name": "HSE06, without phonons or spin–orbit coupling", "program": "dft", "known_error": "In our tests HSE06 closed several narrow gaps, of up to 0.3 eV, and an optical one of 0.75 eV. A zero can also be false where the real crystal has a lower symmetry."}, "values": {"band_gap_eV": 0.0, "band_gap_with_spin_orbit_eV": null}, "structure": {"cell": {"a": 5.344, "b": 9.274, "c": 13.734}, "sites": [["Ca", "8i", 0, 0, 0.37], ["Pd", "4a", 0, 0, 0], ["Pd", "8e", 0.25, 0.25, 0], ["Au", "16m", 0, 0.1605, 0.1707]], "relaxed_in": "r²SCAN", "starting_structure": "a calculated one from the Alexandria database"}, "ground_state": {"method": "r²SCAN", "program": "dft", "energy_above_hull_meV_per_atom": 0, "band_gap_eV": 0.0, "band_gap_with_spin_orbit_eV": 0.0, "magnetic_order": "none"}, "notes_on_the_results": {"notes": ["HSE06 with spin–orbit coupling wasn't run, since so plain a metal would have no gap with it either."]}, "run_times": {"this_property": ["HSE06 single point with band energies (9 atoms, 5×5×5 k-mesh, bands at 8 k-points): 37 s on 16 vCPUs (AMD EPYC)."]}}